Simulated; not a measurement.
{"formula": "Mg5Ir6Sn", "space_group": "Cmmm", "property": "electric field gradients and quadrupole couplings", "method": {"name": "r²SCAN", "program": "dft", "known_error": "In our tests on 74 crystals, 83 quadrupole couplings of various elements lay typically 10% from the measured ones, and within 25% four times in five, though small ones can be far off."}, "notes": ["Spin–orbit coupling is left out, which can move the gradients at and beside Ir and Sn. In our tests it moved some heavy elements' by next to nothing, and Bi's in Bi₂Se₃ by over half."], "caution": "Some of these results are doubtful; see the notes after them.", "values": {"sites": null}, "structure": {"cell": {"a": 4.404, "b": 13.198, "c": 6.21}, "sites": [["Mg", "2a", 0, 0, 0], ["Mg", "4i", 0, 0.3341, 0], ["Mg", "4j", 0, 0.3303, 0.5], ["Ir", "4l", 0, 0.5, 0.2488], ["Ir", "8n", 0, 0.1668, 0.2478], ["Sn", "2d", 0, 0, 0.5]], "relaxed_in": "r²SCAN", "starting_structure": "a calculated one from the Alexandria database"}, "ground_state": {"method": "r²SCAN", "program": "dft", "energy_above_hull_meV_per_atom": 39, "magnetic_order": "none"}, "notes_on_the_results": {"notes": ["The gradients are for atoms at rest. Vzz is the tensor's principal value of largest size, in 10²¹ V/m², and η its asymmetry. C_Q is the size of eQVzz/h, for ¹⁹¹Ir, which has spin 3/2 and Q = +816 mb (Stone, IAEA, INDC(NDS)-0833, 2021). A site's number counts its element's sites in the structure's order. None is given as a value, since a gradient at Ir didn't settle.", "The gradient at Ir1 didn't settle, since its Vzz of about −1.01 changes by 0.46 on a coarser mesh of k-points.", "The gradient at Ir2 didn't settle, since its Vzz of about +0.57 changes by 0.26 on a coarser mesh of k-points.", "Vzz at other sites: Mg1 +0.55, Mg2 −0.04, Mg3 −0.27, Sn +0.51 (with η = 0.89, so of unsure sign). Vzz at Sn is unsure, since it changes much with the k-points.", "At another element's site that isn't called unsure, a coarser mesh of k-points may change the gradient by up to a quarter, or by 0.04 × 10²¹ V/m² where it is small.", "The remaining notes are on the crystal's structure and ground state.", "Spin–orbit coupling takes the ground state's density of states at the Fermi level from 0.36 to 0.46 per eV per atom."]}, "run_times": {"this_property": ["r²SCAN single point with electric field gradients (12 atoms, 1,050 k-points, 800 eV cutoff): 72 s on 16 vCPUs (AMD EPYC).", "r²SCAN single point with electric field gradients (12 atoms, 480 k-points, 800 eV cutoff): 85 s on 4 vCPUs (AMD EPYC).", "Together these used 25 vCPU-minutes."]}}